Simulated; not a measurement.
{"formula": "Ba3Sr3Sb2N2", "space_group": "P6_3/mmc", "property": "point defect", "of": {"defect": "C on N's site"}, "method": {"name": "DD-RSH-CAM supercell at one k-point, with the atoms held where r²SCAN+rVV10 left them after a search in PBEsol, and corrected for its size", "program": "VASP 6.6.1, with our DFT code for the band gap and the permittivities, and pydefect 0.10.1 for the correction", "known_error": "Four deep acceptors' levels were 0.4 to 1.2 eV deeper than measured."}, "notes": ["Charges from +3 to −1 were calculated, in a supercell of 60 atoms whose images lie 12.6 Å apart. There, at one mean-value k-point, away from Γ, VASP relaxed 21 defect structures with PBEsol, and then, with r²SCAN+rVV10, the best at each charge that the defect held. A relaxation stops, often at its first step in the second functional, once it is predicted to gain under 4 meV more in the first or 8 meV in the second, and that gain is counted. One that runs out of steps may have up to 50 meV left. The size correction (after Kumagai and Oba) uses a static permittivity of 28 to 36 by axis.", "Only the nearest neighbours are listed, so longer bonds may be left out.", "The remaining notes are on the crystal's structure and ground state.", "Without spin–orbit coupling, a narrow gap in r²SCAN+rVV10 of a compound of Sb, Te, Hg or Tl can be too wide as well as too narrow."], "caution": "Some of these results are doubtful; see the notes after them.", "values": {"host_band_gap_eV": 1.43, "stable_charges": null, "transition_levels": [{"charges": "+2/-1", "above_valence_band_eV": null, "below_conduction_band_eV": null}]}, "structure": {"cell": {"a": 7.428, "c": 12.553}, "sites": [["Ba", "6h", 0.8277, 0.6554, 0.25], ["Sr", "6g", 0.5, 0, 0], ["Sb", "2a", 0, 0, 0], ["Sb", "2c", "1/3", "2/3", 0.25], ["N", "4f", "1/3", "2/3", 0.6147]], "relaxed_in": "r²SCAN+rVV10", "starting_structure": "a calculated one from the Materials Project"}, "ground_state": {"method": "r²SCAN+rVV10", "program": "our DFT code", "energy_above_hull_meV_per_atom": 12, "magnetic_order": "none"}, "notes_on_the_results": {"notes": ["VASP then ran DD-RSH-CAM on five of the defect's structures and on the perfect cell, with the atoms held. Those are the states that were stable in r²SCAN or might become so, and the hybrid hasn't tested any other charge. The valence-band top is the perfect cell's highest level, moved by r²SCAN's step from its k-point to the true top, and the gap of 1.4 eV is DD-RSH-CAM's by our DFT code. These values leave out spin–orbit coupling, which narrows the ground state's gap by 0.06 eV. DD-RSH-CAM's share of exact exchange falls from 100% at short range to 12% at long range, which is the inverse of the crystal's electronic permittivity, and is half way between at 0.4 Å.", "As the Fermi level rises through the gap, the defect's charge seems to go from +2 to −1. (+2/−1) isn't settled: at a charge of +1, a further electron may well be held like the one before it, but this method can't show by how much. Whatever that state's energy, the charges +2 and 0 cross 1.27 eV above the valence-band top and 0.16 eV below the conduction-band bottom. The charge of −1 may not be stable at all, since the state at a charge of +1 may lie lower.", "Counting from the valence-band top, the study from r²SCAN+rVV10's energies, in HSE06's gap of 1.3 eV, has (+2/0) unsettled at 0.77 eV; (0/−1) at 0.84 eV. That puts (0/−1) 0.51 eV below HSE06's conduction-band bottom.", "At a charge of −1, it has 3 Sr at 2.63 Å and 3 Ba at 2.69 Å, where N had 3 Sr at 2.58 Å and 3 Ba at 2.68 Å. At a charge of +2, with one unpaired electron and 56% of the atoms' spin on one C and one N, it has 1 N at 1.27 Å, 3 Sr at 2.44 to 2.74 Å and 2 Ba at 2.83 Å, where N had 3 Sr at 2.58 Å and 3 Ba at 2.68 Å (of which 1 Ba is now 3.70 Å away), and lies 0.4 Å off the site, and one N atom has moved 2.9 Å towards the defect's site.", "At a charge of +3, DD-RSH-CAM leaves a force of 1.4 eV/Å, net of any in the perfect cell, on an atom of a localised state that misses being stable by 0.16 eV, so that state might gain up to some tenths of an eV by relaxing.", "These further numbers aren't settled. By DD-RSH-CAM's own states, at +3, +2, +1, 0 and −1, (+2/−1) lies 0.24 eV below the conduction-band bottom, and (+2/+1) lies 0.75 eV inside the conduction band."]}, "run_times": {"this_property": ["Our DFT code, r²SCAN DFPT permittivity and Born charges with their ground state (20 atoms, 75 k-points, further k-points of its own for the field's response): 2.6 min on 16 vCPUs (AMD EPYC).", "Our DFT code, RPA@r²SCAN dielectric matrix at one q-point with its ground state (20 atoms, 4 k-points, 2,502 empty bands, 100 eV screening cutoff): 96 s on 16 vCPUs (AMD EPYC).", "Our DFT code, DD-RSH-CAM single point (20 atoms, 48 k-points): 2.5 min on 32 vCPUs (Intel Xeon).", "Our DFT code, DD-RSH-CAM's screened stand-in single point with band energies (20 atoms, 48 k-points, bands at 2 k-points): 2.3 min on 32 vCPUs (AMD EPYC).", "Our DFT code, r²SCAN single point, 2 runs (20 atoms): 14 s (18 k-points) and 14 s (75 k-points) on 4 vCPUs (Intel Xeon 6975P-C).", "Our DFT code, r²SCAN single point with band energies, 2 runs (20 atoms, 75 k-points): 14 s (bands at 3 k-points) and 87 s (bands at 48 k-points) on 4 vCPUs (Intel Xeon).", "Our DFT code, HSE06 single point with band energies (20 atoms, 48 k-points, bands at 2 k-points): 4.2 min on 32 vCPUs (Intel Xeon).", "Our DFT code, r²SCAN single point with band energies (20 atoms, 48 k-points, bands at 4 k-points): 29 s on 4 vCPUs (Intel Xeon).", "Our DFT code, r²SCAN DFPT Γ-point phonons, permittivity and Born charges with their ground state (20 atoms, 75 k-points, further k-points of its own for the field's response): 6.2 min on 16 vCPUs (Intel Xeon).", "pydefect, finite-size charge corrections, 28 runs: 2 to 4 s each on 4 vCPUs, summing to 63 s.", "Its runs, timed or not, include those on the perfect crystal, and the semilocal search for the defect's structures."]}}